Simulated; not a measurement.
{"series": "on amorphous SiO₂ with 4.1 OH per nm²: ZrCl₄ loses one Cl after another, the first as it arrives from the gas", "what_changes": "the number of ligands already lost", "about": "These values are gathered from the members' own records, and the series may have further members that aren't given here. A pair of members is compared in the methods that have both. The methods disagree on it if two put it in opposite orders, each by more than any stated margin, and it's otherwise too close to tell if one is within that margin. Signs are counted likewise. A percentage is null where the mean size is within the margin. Agreement between methods doesn't show that they're right.", "quantities": [{"quantity": "the barrier from the lowest earlier minimum on the surface to the saddle, in eV", "methods_and_checks": ["Plane-wave PAW DFT on slabs in the DFT code, with no zero-point terms. A learned potential proposed the structures, r²SCAN+rVV10 converged them, and any other method is a single point on those. This sort of step missed our check against measurements. Against 4 measured apparent activation energies, of silanes with silica's OH and of water with Al–CH₃, with zero-point terms added, r²SCAN+rVV10 was off by 0.27 eV on average (31% of their mean size), and too low in 2. On the same structures the error was 0.26 eV (30%) in HSE06-D3(BJ), 0.28 eV (33%) in rev-vdW-DF2, 0.48 eV (56%) in RPBE. Of 5 differences over 0.3 eV between those cases, r²SCAN+rVV10 had the right sign in 3, and was off by 0.45 eV (55%) on average. One reference was measured in supercritical CO₂, and one is our slope through two measured rates. No barrier of a metal precursor, or on a nitride, was checked. As a rough test of energies, one molecule's ligand exchanges in r²SCAN+rVV10 released this share of a whole cycle's measured heat, which includes the film's condensation: 72% for Al₂O₃. RPBE has no dispersion term, so can put a state that dispersion binds, as it does a large adsorbed molecule, far too high. The methods' agreement is therefore also counted without it. A value “on a cluster” is a hybrid's on the slab, corrected to the named method on a cluster that is cut from it, and so isn't independent of that hybrid's."], "members": [{"member": "1", "note": "Its own record lists a doubt. Its first exchange was kept to paired silanols, and so may be at another site than that exchange's own record has. Its path starts with a bond already parted, so its barrier may be only a later part's. It lies at whichever site of one amorphous patch its own search chose, so a difference from another member can be that of their sites. Its saddle is very loose, or another motion's.", "r²SCAN+rVV10": 0.54, "CCSD(T) on a cluster": 0.57, "HSE06-D3(BJ)": 0.51, "rev-vdW-DF2": 0.45, "RPBE": 0.32, "ωB97M-V": 0.57}, {"member": "2", "note": "Its first exchange was kept to paired silanols, and so may be at another site than that exchange's own record has. It lies at whichever site of one amorphous patch its own search chose, so a difference from another member can be that of their sites.", "r²SCAN+rVV10": 0.97, "CCSD(T) on a cluster": 0.91, "HSE06-D3(BJ)": 0.99, "rev-vdW-DF2": 0.88, "RPBE": 0.87, "ωB97M-V": 0.94}], "agreement": {"margin": 0.03, "all methods but CCSD(T) on a cluster and RPBE": {"on_each_member's_sign": {"agree": 2, "disagree": 0}, "on_each_pair's_order": {"agree": 1, "disagree": 0}}, "all methods": {"on_each_member's_sign": {"agree": 2, "disagree": 0}, "on_each_pair's_order": {"agree": 1, "disagree": 0}}, "HSE06-D3(BJ) against r²SCAN+rVV10": {"on_each_member's_sign": {"agree": 2, "disagree": 0}, "on_each_pair's_order": {"agree": 1, "disagree": 0}, "mean_difference": -0.005, "mean_absolute_difference_as_percent_of_the_mean_size": 3.3, "mean_absolute_difference_in_changes_between_members_as_percent_of_their_mean_size": 11.6}, "rev-vdW-DF2 against r²SCAN+rVV10": {"on_each_member's_sign": {"agree": 2, "disagree": 0}, "on_each_pair's_order": {"agree": 1, "disagree": 0}, "mean_difference": -0.09, "mean_absolute_difference_as_percent_of_the_mean_size": 11.9, "mean_absolute_difference_in_changes_between_members_as_percent_of_their_mean_size": 0.0}, "ωB97M-V against r²SCAN+rVV10": {"on_each_member's_sign": {"agree": 2, "disagree": 0}, "on_each_pair's_order": {"agree": 1, "disagree": 0}, "mean_difference": 0.0, "mean_absolute_difference_as_percent_of_the_mean_size": 4.0, "mean_absolute_difference_in_changes_between_members_as_percent_of_their_mean_size": 14.0}, "CCSD(T) on a cluster against r²SCAN+rVV10": {"on_each_member's_sign": {"agree": 2, "disagree": 0}, "on_each_pair's_order": {"agree": 1, "disagree": 0}, "mean_difference": -0.015, "mean_absolute_difference_as_percent_of_the_mean_size": 6.0, "mean_absolute_difference_in_changes_between_members_as_percent_of_their_mean_size": 20.9}, "RPBE against r²SCAN+rVV10": {"on_each_member's_sign": {"agree": 2, "disagree": 0}, "on_each_pair's_order": {"agree": 1, "disagree": 0}, "mean_difference": -0.16, "mean_absolute_difference_as_percent_of_the_mean_size": 21.2, "mean_absolute_difference_in_changes_between_members_as_percent_of_their_mean_size": 27.9}}}, {"quantity": "the largest rise on the whole way from the reactants to the products, any desorption included, in eV", "methods_and_checks": ["Plane-wave PAW DFT on slabs in the DFT code, with no zero-point terms. A learned potential proposed the structures, r²SCAN+rVV10 converged them, and any other method is a single point on those. This sort of step missed our check against measurements. Against 4 measured apparent activation energies, of silanes with silica's OH and of water with Al–CH₃, with zero-point terms added, r²SCAN+rVV10 was off by 0.27 eV on average (31% of their mean size), and too low in 2. On the same structures the error was 0.26 eV (30%) in HSE06-D3(BJ), 0.28 eV (33%) in rev-vdW-DF2, 0.48 eV (56%) in RPBE. Of 5 differences over 0.3 eV between those cases, r²SCAN+rVV10 had the right sign in 3, and was off by 0.45 eV (55%) on average. One reference was measured in supercritical CO₂, and one is our slope through two measured rates. No barrier of a metal precursor, or on a nitride, was checked. As a rough test of energies, one molecule's ligand exchanges in r²SCAN+rVV10 released this share of a whole cycle's measured heat, which includes the film's condensation: 72% for Al₂O₃. RPBE has no dispersion term, so can put a state that dispersion binds, as it does a large adsorbed molecule, far too high. The methods' agreement is therefore also counted without it. A value “on a cluster” is a hybrid's on the slab, corrected to the named method on a cluster that is cut from it, and so isn't independent of that hybrid's."], "members": [{"member": "1", "note": "Its own record lists a doubt. Its first exchange was kept to paired silanols, and so may be at another site than that exchange's own record has. Its path starts with a bond already parted, so its barrier may be only a later part's. It lies at whichever site of one amorphous patch its own search chose, so a difference from another member can be that of their sites.", "r²SCAN+rVV10": 0.92, "CCSD(T) on a cluster": 0.8, "HSE06-D3(BJ)": 0.8, "rev-vdW-DF2": 0.7, "RPBE": 0.32, "ωB97M-V": 0.84}, {"member": "2", "note": "Its first exchange was kept to paired silanols, and so may be at another site than that exchange's own record has. It lies at whichever site of one amorphous patch its own search chose, so a difference from another member can be that of their sites.", "r²SCAN+rVV10": 1.32, "CCSD(T) on a cluster": 1.22, "HSE06-D3(BJ)": 1.29, "rev-vdW-DF2": 1.17, "RPBE": 0.87, "ωB97M-V": 1.26}], "agreement": {"margin": 0.03, "all methods but CCSD(T) on a cluster and RPBE": {"on_each_member's_sign": {"agree": 2, "disagree": 0}, "on_each_pair's_order": {"agree": 1, "disagree": 0}}, "all methods": {"on_each_member's_sign": {"agree": 2, "disagree": 0}, "on_each_pair's_order": {"agree": 1, "disagree": 0}}, "HSE06-D3(BJ) against r²SCAN+rVV10": {"on_each_member's_sign": {"agree": 2, "disagree": 0}, "on_each_pair's_order": {"agree": 1, "disagree": 0}, "mean_difference": -0.075, "mean_absolute_difference_as_percent_of_the_mean_size": 6.7, "mean_absolute_difference_in_changes_between_members_as_percent_of_their_mean_size": 22.5}, "rev-vdW-DF2 against r²SCAN+rVV10": {"on_each_member's_sign": {"agree": 2, "disagree": 0}, "on_each_pair's_order": {"agree": 1, "disagree": 0}, "mean_difference": -0.185, "mean_absolute_difference_as_percent_of_the_mean_size": 16.5, "mean_absolute_difference_in_changes_between_members_as_percent_of_their_mean_size": 17.5}, "ωB97M-V against r²SCAN+rVV10": {"on_each_member's_sign": {"agree": 2, "disagree": 0}, "on_each_pair's_order": {"agree": 1, "disagree": 0}, "mean_difference": -0.07, "mean_absolute_difference_as_percent_of_the_mean_size": 6.3, "mean_absolute_difference_in_changes_between_members_as_percent_of_their_mean_size": 5.0}, "CCSD(T) on a cluster against r²SCAN+rVV10": {"on_each_member's_sign": {"agree": 2, "disagree": 0}, "on_each_pair's_order": {"agree": 1, "disagree": 0}, "mean_difference": -0.11, "mean_absolute_difference_as_percent_of_the_mean_size": 9.8, "mean_absolute_difference_in_changes_between_members_as_percent_of_their_mean_size": 5.0}, "RPBE against r²SCAN+rVV10": {"on_each_member's_sign": {"agree": 2, "disagree": 0}, "on_each_pair's_order": {"agree": 1, "disagree": 0}, "mean_difference": -0.525, "mean_absolute_difference_as_percent_of_the_mean_size": 46.9, "mean_absolute_difference_in_changes_between_members_as_percent_of_their_mean_size": 37.5}}}, {"quantity": "the reaction energy, in eV", "methods_and_checks": ["Plane-wave PAW DFT on slabs in the DFT code, with no zero-point terms. A learned potential proposed the structures, r²SCAN+rVV10 converged them, and any other method is a single point on those. This sort of step missed our check against measurements. Against 4 measured apparent activation energies, of silanes with silica's OH and of water with Al–CH₃, with zero-point terms added, r²SCAN+rVV10 was off by 0.27 eV on average (31% of their mean size), and too low in 2. On the same structures the error was 0.26 eV (30%) in HSE06-D3(BJ), 0.28 eV (33%) in rev-vdW-DF2, 0.48 eV (56%) in RPBE. Of 5 differences over 0.3 eV between those cases, r²SCAN+rVV10 had the right sign in 3, and was off by 0.45 eV (55%) on average. One reference was measured in supercritical CO₂, and one is our slope through two measured rates. No barrier of a metal precursor, or on a nitride, was checked. As a rough test of energies, one molecule's ligand exchanges in r²SCAN+rVV10 released this share of a whole cycle's measured heat, which includes the film's condensation: 72% for Al₂O₃. RPBE has no dispersion term, so can put a state that dispersion binds, as it does a large adsorbed molecule, far too high. The methods' agreement is therefore also counted without it. A value “on a cluster” is a hybrid's on the slab, corrected to the named method on a cluster that is cut from it, and so isn't independent of that hybrid's."], "members": [{"member": "1", "note": "Its own record lists a doubt. Its first exchange was kept to paired silanols, and so may be at another site than that exchange's own record has. Its path starts with a bond already parted, so its barrier may be only a later part's. It lies at whichever site of one amorphous patch its own search chose, so a difference from another member can be that of their sites.", "r²SCAN+rVV10": 0.92, "CCSD(T) on a cluster": 0.8, "HSE06-D3(BJ)": 0.8, "rev-vdW-DF2": 0.7, "RPBE": 0.13, "ωB97M-V": 0.84}, {"member": "2", "note": "Its first exchange was kept to paired silanols, and so may be at another site than that exchange's own record has. It lies at whichever site of one amorphous patch its own search chose, so a difference from another member can be that of their sites.", "r²SCAN+rVV10": 1.32, "CCSD(T) on a cluster": 1.22, "HSE06-D3(BJ)": 1.29, "rev-vdW-DF2": 1.17, "RPBE": 0.87, "ωB97M-V": 1.26}], "agreement": {"margin": 0.03, "all methods but CCSD(T) on a cluster and RPBE": {"on_each_member's_sign": {"agree": 2, "disagree": 0}, "on_each_pair's_order": {"agree": 1, "disagree": 0}}, "all methods": {"on_each_member's_sign": {"agree": 2, "disagree": 0}, "on_each_pair's_order": {"agree": 1, "disagree": 0}}, "HSE06-D3(BJ) against r²SCAN+rVV10": {"on_each_member's_sign": {"agree": 2, "disagree": 0}, "on_each_pair's_order": {"agree": 1, "disagree": 0}, "mean_difference": -0.075, "mean_absolute_difference_as_percent_of_the_mean_size": 6.7, "mean_absolute_difference_in_changes_between_members_as_percent_of_their_mean_size": 22.5}, "rev-vdW-DF2 against r²SCAN+rVV10": {"on_each_member's_sign": {"agree": 2, "disagree": 0}, "on_each_pair's_order": {"agree": 1, "disagree": 0}, "mean_difference": -0.185, "mean_absolute_difference_as_percent_of_the_mean_size": 16.5, "mean_absolute_difference_in_changes_between_members_as_percent_of_their_mean_size": 17.5}, "ωB97M-V against r²SCAN+rVV10": {"on_each_member's_sign": {"agree": 2, "disagree": 0}, "on_each_pair's_order": {"agree": 1, "disagree": 0}, "mean_difference": -0.07, "mean_absolute_difference_as_percent_of_the_mean_size": 6.3, "mean_absolute_difference_in_changes_between_members_as_percent_of_their_mean_size": 5.0}, "CCSD(T) on a cluster against r²SCAN+rVV10": {"on_each_member's_sign": {"agree": 2, "disagree": 0}, "on_each_pair's_order": {"agree": 1, "disagree": 0}, "mean_difference": -0.11, "mean_absolute_difference_as_percent_of_the_mean_size": 9.8, "mean_absolute_difference_in_changes_between_members_as_percent_of_their_mean_size": 5.0}, "RPBE against r²SCAN+rVV10": {"on_each_member's_sign": {"agree": 2, "disagree": 0}, "on_each_pair's_order": {"agree": 1, "disagree": 0}, "mean_difference": -0.62, "mean_absolute_difference_as_percent_of_the_mean_size": 55.4, "mean_absolute_difference_in_changes_between_members_as_percent_of_their_mean_size": 85.0}}}]}